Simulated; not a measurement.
{"formula": "CaSi2O5", "space_group": "C2/c", "property": "relaxed structure and ground state", "method": {"name": "BEEF-vdW", "program": "VASP 6.6.1", "in_general": "The crystal is relaxed with density functional theory in VASP, a plane-wave PAW code, using BEEF-vdW, a nonlocal van der Waals functional that was trained on molecules, solids and surfaces, with spin. DFT starts from a learned potential's guess (PET-MAD or PET-OMat) where that lies near the starting structure, and from the starting structure too where the guess goes far. A few collinear magnetic orders are tried wherever a moment survives, and the relaxation keeps the starting symmetry unless such an order lowers it. All this is at 0 K, for perfectly ordered crystals, without zero-point energy, spin–orbit coupling or a Hubbard U. VASP gives the energies, forces and stresses, and our own optimiser moves the atoms and the cell, with the stress corrected for the finite cutoff."}, "structure": {"cell": {"a": 6.437, "b": 8.477, "c": 6.621, "beta": 113.44}, "sites": [["Ca", "4e", 0, 0.3286, 0.25], ["Si", "4a", 0, 0, 0], ["Si", "4e", 0, 0.6857, 0.25], ["O", "4e", 0, 0.0597, 0.25], ["O", "8f", 0.0953, 0.2007, 0.6037], ["O", "8f", 0.1965, 0.4334, 0.912]], "relaxed_in": "BEEF-vdW", "starting_structure": "a guess that was made from an entry of the Crystallography Open Database, and that a learned potential may have relaxed", "before_relaxation": {"space_group": "C2/c", "cell": {"a": 6.407, "b": 8.484, "c": 6.623, "beta": 113.15}, "sites": [["Ca", "4e", 0, 0.3291, 0.25], ["Si", "4a", 0, 0, 0], ["Si", "4e", 0, 0.686, 0.25], ["O", "4e", 0, 0.0596, 0.25], ["O", "8f", 0.0958, 0.2003, 0.6029], ["O", "8f", 0.1967, 0.4331, 0.9132]]}}, "values": {"volume_Å3_per_atom": 10.36, "density_g_per_cm3": 3.53, "formation_energy_eV_per_atom": -2.851, "band_gap_eV": 5.01, "least_direct_gap_eV": 5.21, "magnetic_order": "none"}, "notes_on_the_results": {"notes": ["Relaxed CaSi₂O₅: space group C2/c, 16 atoms in the primitive cell, 10.36 Å³ per atom, 3.53 g/cm³", "Neighbours: Ca has 9 O (7 at 2.28 to 2.43 and 2 at 3.11 Å) and 1 Si at 3.03 Å [2 more O at 3.40 Å]. Si1 has 6 O (2 at 1.73, 2 at 1.85 and 2 at 1.89 Å) [SiO₆ octahedron]. Si2 has 4 O (2 at 1.64 and 2 at 1.65 Å) [SiO₄ tetrahedron, angles 104 to 112°]. O1 has 2 Si at 1.73 Å (146° apart) and 1 Ca at 2.28 Å. O2 has 2 Si at 1.65 and 1.85 Å (128° apart) and 2 Ca at 2.40 and 2.43 Å. O3 has 2 Si at 1.64 and 1.89 Å (145° apart) and 2 Ca at 2.40 and 3.11 Å. The shortest Si–Si distance is 3.14 Å and Ca–Ca 3.82 Å.", "Formation energy: −2.851 eV per atom, from fcc Ca (space group Fm-3m), Si (space group Fd-3m) and O₂ molecules.", "Magnetism: no moments survive from a start with parallel spins.", "Band gap (BEEF-vdW): 5.01 eV, indirect, from a point near k = (0.44, 0, −0.2) to Γ. The least direct gap is 5.21 eV, at Γ. Here k is in the reciprocal axes of the conventional cell."]}, "run_times": {"this_calculation": ["The learned potential PET-MAD, first guess at the structure, which DFT may not use (16 atoms): 13 s on 4 vCPUs (AMD EPYC).", "VASP, BEEF-vdW single point, 2 runs (16 atoms): 30 s (30 k-points, spin-polarised, light settings) and 86 s (144 k-points) on 32 vCPUs (AMD EPYC).", "The learned potential PET-OMat, finite-difference Hessian to precondition DFT's relaxation (16 atoms): 11 s on 4 vCPUs (AMD EPYC).", "VASP, BEEF-vdW relaxation (16 atoms, 30 k-points, 3 steps): 88 s on 32 vCPUs (AMD EPYC).", "VASP, BEEF-vdW single point with band energies (16 atoms, 63 k-points, bands at 140 k-points): 2.0 min on 32 vCPUs (AMD EPYC).", "Together these used 2.9 vCPU-hours."]}}